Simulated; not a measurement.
{"formula": "Ca5Mg2In", "space_group": "Pbam", "property": "plasma frequency and Fermi velocity", "method": {"name": "r²SCAN", "program": "The DFT code and BoltzTraP2 26.3.1", "known_error": "In our tests on 28 metals, its plasma frequencies missed the measured ones by 13% in the median and were mostly too high, most of all in the magnets Fe and FeSn, at 1.7 and 2.6 times the measured."}, "notes": ["BoltzTraP2 interpolated the bands from 3311 irreducible k-points. The sums over the Fermi surface are at 300 K, without spin–orbit coupling. The plasma frequency is Drude's, unscreened. All electrons are taken to have one mean free path λ, which isn't calculated. Correlations that make electrons heavier are left out."], "values": {"plasma_frequency_eV": 2.77, "rms_fermi_velocity_1e5_m_per_s": 3.55, "resistivity_times_mean_free_path_1e-16_ohm_m2": 24.8, "lowest_plasma_frequency_eV": 2.58, "highest_plasma_frequency_eV": 2.9, "resistivity_times_mean_free_path_along_best_axis_1e-16_ohm_m2": 22.2, "resistivity_times_mean_free_path_along_worst_axis_1e-16_ohm_m2": 29.2}, "structure": {"cell": {"a": 7.1, "b": 13.648, "c": 5.503}, "sites": [["Ca", "2a", 0, 0, 0], ["Ca", "4g", 0.1234, 0.2732, 0], ["Ca", "4h", 0.1619, 0.6054, 0.5], ["Mg", "4h", 0.1451, 0.8669, 0.5], ["In", "2c", 0, 0.5, 0]], "relaxed_in": "r²SCAN", "starting_structure": "a calculated one from the Alexandria database"}, "ground_state": {"method": "r²SCAN", "program": "dft", "energy_above_hull_meV_per_atom": 59, "magnetic_order": "none"}, "notes_on_the_results": {"notes": ["The plasma frequency is 2.90 eV along c, 2.83 along a and 2.58 along b, with a root mean square of 2.77. On their own k-mesh, these sums have 0.78 states per eV and atom at the Fermi level.", "The resistivity times λ is 22.2 × 10⁻¹⁶ Ω m² along c, 24.1 along a and 29.2 along b, with a harmonic mean of 24.8."]}, "run_times": {"this_property": ["r²SCAN single point with band energies, 12 runs (16 atoms, 80 k-points): from 12 s (bands at 40 k-points) to 1.8 min (bands at 1,655 k-points) on 16 vCPUs (AMD EPYC), summing to 9.6 min.", "BoltzTraP2, band interpolation and Boltzmann transport, 5 runs (16 atoms): from 3 s (11 bands, 40 irreducible k-points) to 11 s (12 bands, 1,250 irreducible k-points) on 4 vCPUs (AMD EPYC), summing to 23 s.", "BoltzTraP2, band interpolation and Boltzmann transport (16 atoms, 12 bands, 3,311 irreducible k-points): 98 s on 32 vCPUs (AMD EPYC).", "Together these used 3.5 vCPU-hours."]}}